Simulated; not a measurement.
{"formula": "Y2Pt3ZnSi4", "space_group": "P-4m2", "property": "optical response and colour of a metal", "method": {"name": "r²SCAN", "program": "dft", "known_error": "In our tests on 21 metals, its reflectance near 633 nm missed the measured one by 4 percentage points in the median, but by 19 to 28 in copper, TiN and AuAl₂, and in an earlier test by 38 in VN."}, "notes": ["The spectrum is that of independent particles, without local fields or spin–orbit coupling. The free electrons' damping isn't calculated, but taken as 0.1 eV. The transitions between bands are smeared by 0.1 eV, and their lifetimes, which would smooth peaks and dips, are left out.", "A reflectance is a flat surface's at normal incidence, and the colour is that of its mirror reflection in daylight. They and ε are means over polarisations. The film is free-standing and has that mean ε, and the sunlight is AM1.5G. The sphere is far smaller than the wavelength, and a value for a range is a mean over photon energy.", "The lowest plasmon is taken as the first energy at which ε₁ rises through zero with an ε₂ under 2, or under 5 if that zero is sharp. The strongest peak of energy loss can lie far higher. Over 8 eV ε₁ often grazes zero, so the plasmon can be many eV wide, and another zero could have counted. Its energy hasn't been tested against measurement."], "values": {"unscreened_plasma_energy_of_free_electrons_eV": 4.97, "least_unscreened_plasma_energy_over_polarisations_eV": 3.13, "polarisation_of_plasmon_and_onset": "across c", "lowest_plasmon_eV": 17.56, "interband_onset_eV": null, "reflectance_percent": {"450 nm": 42, "550 nm": 40, "633 nm": 44, "650 nm": 45}, "permittivity_at_633_nm": {"ε1": 0.49, "ε2": 12}, "interband_ε2": {"0.5 eV": 59, "0.75 eV": 33, "1 eV": 19, "1.25 eV": 15, "1.5 eV": 14, "2 eV": 11, "3 eV": 13, "5 eV": 8.2}, "colour_CIELAB": {"L*": 70, "a*": 3, "b*": -2, "C*": 3}, "sunlight_absorbed_by_an_opaque_piece_percent": 44, "daylight_through_a_10_nm_film_percent": 37, "width_of_hyperbolic_range_eV": 0.0, "absorption_of_a_small_sphere_in_water_um2_per_um3": {"400 to 700 nm": 17, "700 to 1350 nm": 8.5}, "mean_interband_ε2_from_800_to_2500_nm": 25}, "structure": {"cell": {"a": 4.11, "c": 10.126}, "sites": [["Y", "2g", 0, 0.5, 0.2504], ["Pt", "1a", 0, 0, 0], ["Pt", "2g", 0, 0.5, 0.6246], ["Zn", "1b", 0.5, 0.5, 0], ["Si", "1c", 0.5, 0.5, 0.5], ["Si", "1d", 0, 0, 0.5], ["Si", "2g", 0, 0.5, 0.8602]], "relaxed_in": "r²SCAN", "starting_structure": "a calculated one from the Alexandria database"}, "ground_state": {"method": "r²SCAN", "program": "dft", "energy_above_hull_meV_per_atom": 0, "magnetic_order": "none"}, "notes_on_the_results": {"notes": ["The free electrons' plasma energy is 4.97 eV (5.7 across c and 3.1 along c). The plasmon is given for light polarised across c, where the crystal conducts best. That polarisation's ε₁ first rises through zero at 1.90 eV, but with an ε₂ of 11 that is too damped to count as a plasmon. The lowest zero that is sharp, or has little loss, is the plasmon at 17.56 eV.", "For light polarised across c, the ε₂ of the transitions between bands is already over 1 at 0.3 eV, the lowest energy that is looked at, so no onset is given. A clear window, in which it stays under 1 just above the plasmon, is looked for only where the plasmon lies under 5 eV.", "At 633 nm, depending on the polarisation, it reflects 43% across c and 46% along c, a contrast of 3 points.", "The absorption of a small sphere of it in water has no strong, clear peak between 0.5 and 5 eV, but rises to 53 μm² per μm³ by 5 eV. The sphere's plasmon needs ε₁ near −3.5 and a small ε₂.", "From 4.85 eV to 5.70 eV, ε₁ is negative for one polarisation and positive for another, and that is the widest of several such stretches. But to count as hyperbolic it has to be larger in size than ε₂ in both, and no such range is 0.05 eV wide. Within that stretch it comes nearest at 5.24 eV, where ε is 0.55 + 7.9i across c and −0.64 + 9.0i along c."]}, "run_times": {"this_property": ["r²SCAN single point with independent-particle optics (10 atoms, 384 k-points, 192-point k-mesh for the optics, 130 bands, k·p interpolation between the k-points): 77 s on 4 vCPUs (AMD EPYC)."]}}